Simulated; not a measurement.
{"formula": "ZnGeF6", "space_group": "R-3", "property": "electronic permittivity and Born charges", "method": {"name": "HSE06 perturbation theory, with the ions held, on the structure from r²SCAN", "program": "dft", "known_error": "In our tests of HSE06 on 19 crystals without moments, the electronic permittivity was typically 2% from the measured one, and at worst 35% too low."}, "notes": ["The indices and the reflectance, at normal incidence, hold well below the gap and above the vibrations, and the polarisability is by Clausius and Mossotti's relation. A single permittivity is a mean over directions, and the single index and the reflectance follow from the mean electronic permittivity. The principal indices are listed lowest first, and the birefringence is their spread.", "Tensors have x along a and y in the plane of a and b, and a Born tensor is that of the atom at its site's listed position, with a row for each direction of the field.", "The structure's stability wasn't tested in HSE06.", "The remaining notes are on the crystal's structure and ground state.", "The gap of a halide in r²SCAN is typically 25 to 35% too narrow, by our tests."], "values": {"electronic_permittivity": 2.16, "refractive_index": 1.47, "principal_refractive_indices": [1.465, 1.465, 1.474], "birefringence": 0.009, "reflectance_below_the_gap": 0.036, "electronic_polarisability_Å3_per_formula_unit": 6.26, "electronic_permittivity_tensor": [[2.15, 0, 0], [0, 2.15, 0], [0, 0, 2.17]], "born_charges_e": [{"site": "Zn", "mean": 2.42, "tensor": [[2.38, -0.2, 0], [0.2, 2.38, 0], [0, 0, 2.5]]}, {"site": "Ge", "mean": 3.8, "tensor": [[3.78, 0.29, 0], [-0.29, 3.78, 0], [0, 0, 3.86]]}, {"site": "F", "mean": -1.04, "tensor": [[-1.11, -0.3, 0.41], [-0.26, -0.94, 0.29], [0.4, 0.29, -1.06]]}]}, "structure": {"cell": {"a": 4.96, "c": 13.279}, "sites": [["Zn", "3a", 0, 0, 0], ["Ge", "3b", 0, 0, 0.5], ["F", "18f", 0.0226, 0.3869, 0.2451]], "relaxed_in": "r²SCAN", "starting_structure": "a calculated one, made by putting other elements into a structure from the Materials Project or the Crystallography Open Database and relaxing it with the learned potential PET-OMat"}, "ground_state": {"method": "r²SCAN", "program": "dft", "energy_above_hull_meV_per_atom": 0, "magnetic_order": "none"}, "run_times": {"this_property": ["HSE06 single point (8 atoms, 3×3×3 k-mesh): 3 s on 16 vCPUs (AMD EPYC).", "HSE06 DFPT permittivity and Born charges with their ground state (8 atoms, 3×3×3 k-mesh, further k-points of its own for the field's response): 10 s on 16 vCPUs (AMD EPYC).", "Together these used 3.5 vCPU-minutes."]}}